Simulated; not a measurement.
{"material": "amorphous SiO₂/largely crystalline HfO₂ with an oxide layer of 50% P and 50% Yb, at 3.6×10¹⁴ cations/cm²", "family": "thinner and thicker dipole layers between amorphous silica and largely crystalline hafnia", "design": {"dopant": "P", "codopant": "Yb", "share": 50, "cations": 4}, "added_cations_1e14_per_cm2": {"P": 1.81, "Yb": 1.81}, "method": "Learned potentials made this structure. NEP89 quenched the two films, and PET-MAD relaxed them, and then, with every mass set to 25 u, melted the middle of the stack at 5000 K, held it at 3200 K for 4.5 ps, cooled it to 1400 K in 9 ps and then to 100 K, and relaxed it. r²SCAN in VASP at 420 eV (PAW, Γ point, dipole correction) then relaxed it for up to 12 steps, towards 0.12 eV/Å. Atoms tagged 0 stayed where the potentials put them, and those tagged 2 moved as one body. A threshold shift is the vacuum step of a blank, which is the same stack with a layer of HfO₂, less this stack's. The learned potential is poor for open 4f shells, so it melted Lu in place of Yb, and only the DFT relaxation tells the two apart. There Yb is trivalent, with its 4f electrons held in the core, so their levels are left out of the gap. In trials with P alone, at eight cations a cell, no chain of bonds joined the silica to the hafnia in 3 of 16 cells. The shift of such a cell is that of two separate faces with the oxide between them, and not of a bonded gate stack. Our DFT code has no PAW file of Eu, Gd or Yb with 4f in the core, so VASP calculated these cells. The undoped ones are our DFT code's. The blank's layer has as many cations as this one. What HSE06 adds to the blank is taken from a blank with eight. No cell was tested for whether bonds still join the silica to the hafnia.", "check_against_measurements": "At this dose the method failed its check. With La, Al and Y, mean shifts from the blank were 0.165 V off, where predicting no shift gives 0.166, though the three came out in the measured order. From the stack with no layer, which wasn't the check's zero, they were 0.05 V off. The measured values were interpolated or scaled from other doses, and the other elements and quantities are unchecked at this one. No measured shift was compared for P. No measured shift was compared for Yb.", "limits": "There is no silicon channel, gate metal or fixed charge, and the layer was put at the interface by hand. The potentials have no explicit long-range electrostatics. PET-MAD's energies favour large dipoles more than r²SCAN's do, so it probably exaggerates differences between layers. The slab's free faces can set its gap. The melt's height is fixed by an assumed volume for each oxide, which the added thickness mostly repeats.", "note": "This is one small glass. Its step scatters from glass to glass by 0.6 to 1.2 V, depending on the layer, so only the mean of many is a prediction. A state's shares are of its weight inside VASP's PAW spheres, and another division would give other shares.", "zero_of_the_shifts": "The blank only adds HfO₂ to HfO₂, which should shift nothing, yet its vacuum step lies 0.21 ± 0.05 V from that of the stack with no layer, for an unknown cause. So the zero of these shifts is unsure by about that much, and those from the blank were mostly more negative than the measured ones. This layer's mean shift is negative from the blank and positive from the stack with no layer, so the calculation doesn't show which way it moves a threshold.", "threshold_shift_of_all_cells_V": {"mean": -0.205, "standard_error": 0.078, "cells": 126, "mean_from_the_stack_with_no_layer": 0.014}, "r2SCAN": {"vacuum_step_hafnia_less_silica_eV": -3.416, "slab_gap_eV": 3.205, "highest_filled_state_shares": {"Si": 0.01, "O": 0.97, "Hf": 0.0, "P": 0.0, "Yb": 0.02}, "lowest_empty_state_shares": {"Si": 0.0, "O": 0.14, "Hf": 0.86, "P": 0.0, "Yb": 0.0}, "threshold_shift_V": 1.76, "largest_force_left_eV_per_angstrom": 0.383, "dopants": {"P": {"effective_coordination_number": 3.82, "oxygen_bond_angstrom": 1.538, "share_of_its_oxygens_on_Si": 0.0, "share_of_its_oxygens_on_Hf": 0.88}, "Yb": {"effective_coordination_number": 4.28, "oxygen_bond_angstrom": 2.137, "share_of_its_oxygens_on_Si": 0.62, "share_of_its_oxygens_on_Hf": 0.38}}, "Si_O_Si_bridges": 44, "oxygens_on_one_Si": 9, "O_O_bonds": 0}, "structure_from_the_learned_potentials": {"cell_angstrom": [10.5, 10.5, 28.0], "elements": "Si O O Si O O Si O O O O O O O O O O O Si Si O Si O O O O Si Si O O Si O O Si Si O Si O Si Si O O O O Si Si O O O O O O O Si Si O O O Si Si Si O O Si O O O Si O O O Si O O O O Hf O O O O Hf O O O O Hf O O O O O O Hf O Hf O O Hf O O O O Hf Hf Hf Hf Hf O Hf Hf Hf Hf O Hf Hf Hf O Hf O O O O Hf O Hf O O O O O O O O O O Hf O O Hf O Hf O O O P P O O Yb O Yb O O O O", "tags": "001001101000110110010000100110111011001001111000011011011100100101110101111211211112112222121222212212221121211121221122111221112212122211222112111111111111", "positions_angstrom": [[9.808, 4.388, 6.011], [6.827, 3.411, 7.805], [0.13, 6.155, 12.806], [0.954, 9.727, 6.458], [6.502, 7.398, 5.462], [4.687, 6.842, 10.09], [2.993, 4.5, 9.188], [2.878, 5.903, 8.367], [8.582, 7.848, 9.735], [0.759, 0.532, 5.472], [5.803, 4.938, 6.014], [9.678, 7.114, 7.466], [6.084, 5.59, 12.298], [4.187, 1.452, 11.62], [9.866, 4.404, 7.626], [2.961, 8.376, 9.007], [9.674, 1.418, 12.283], [4.779, 7.23, 7.299], [6.358, 0.833, 6.446], [9.444, 9.132, 10.305], [8.28, 4.0, 5.616], [10.03, 7.358, 5.903], [0.396, 3.266, 5.518], [7.738, 0.859, 7.345], [6.497, 4.484, 10.028], [0.888, 8.255, 5.777], [6.811, 3.658, 6.208], [7.729, 8.123, 15.216], [0.53, 8.804, 10.106], [4.859, 0.7, 7.162], [10.491, 4.084, 9.107], [2.729, 9.802, 11.188], [6.365, 3.005, 12.16], [3.263, 0.778, 7.597], [5.842, 3.364, 9.071], [3.277, 4.799, 10.785], [3.914, 7.117, 8.642], [10.159, 9.804, 7.48], [5.797, 1.66, 11.433], [6.037, 6.415, 6.657], [4.265, 3.652, 8.624], [0.432, 3.725, 12.147], [5.974, 1.928, 9.821], [1.588, 3.77, 8.944], [3.747, 6.275, 11.333], [0.844, 1.93, 6.323], [7.196, 6.24, 7.816], [6.655, 10.052, 5.465], [10.175, 5.834, 5.336], [1.564, 1.622, 11.129], [10.283, 5.332, 10.15], [2.39, 1.992, 6.886], [2.367, 7.22, 11.277], [2.93, 0.856, 10.789], [7.415, 8.677, 5.859], [2.613, 9.563, 15.584], [9.934, 2.78, 9.947], [3.204, 0.941, 9.191], [9.21, 0.554, 7.992], [8.287, 7.394, 8.234], [0.134, 2.326, 11.381], [6.299, 2.237, 5.602], [8.869, 8.301, 5.215], [2.095, 8.554, 10.381], [10.222, 1.77, 7.523], [8.48, 4.659, 11.911], [6.636, 0.428, 12.032], [6.912, 4.446, 11.592], [7.6, 8.695, 7.502], [9.051, 0.052, 9.536], [2.43, 9.941, 7.126], [10.054, 5.071, 11.788], [6.212, 2.752, 18.955], [7.907, 5.16, 17.364], [6.119, 5.473, 19.12], [6.157, 9.058, 22.774], [6.064, 4.121, 17.469], [6.188, 8.598, 15.58], [2.658, 9.06, 22.776], [4.071, 3.322, 17.606], [7.546, 6.773, 14.419], [8.34, 0.185, 13.011], [2.581, 7.026, 15.838], [4.403, 6.655, 20.771], [2.68, 5.903, 18.902], [6.54, 3.992, 15.216], [4.402, 2.657, 22.348], [9.655, 6.619, 22.732], [0.905, 9.379, 20.962], [2.655, 3.805, 22.785], [9.454, 2.678, 18.571], [6.153, 1.364, 22.718], [4.721, 5.666, 16.913], [2.656, 10.494, 21.242], [0.897, 1.409, 20.762], [6.157, 10.495, 21.245], [4.401, 1.404, 20.762], [3.837, 8.408, 17.538], [9.656, 10.499, 21.248], [9.657, 9.062, 22.78], [9.706, 5.467, 19.115], [4.406, 9.377, 20.956], [7.906, 1.408, 20.766], [4.407, 7.911, 22.352], [0.792, 1.496, 18.498], [7.799, 1.443, 18.653], [0.903, 2.657, 22.352], [2.647, 4.681, 16.84], [6.15, 3.806, 22.775], [9.63, 9.505, 17.389], [0.763, 6.798, 18.688], [9.794, 4.205, 17.318], [7.908, 7.911, 22.353], [7.8, 10.378, 17.299], [6.153, 5.245, 21.251], [2.654, 5.246, 21.258], [7.966, 6.786, 18.565], [0.69, 5.655, 17.028], [0.906, 7.913, 22.357], [9.653, 1.366, 22.723], [1.311, 8.412, 17.491], [0.321, 0.48, 16.908], [6.26, 7.96, 18.532], [9.655, 5.249, 21.259], [7.908, 6.657, 20.77], [4.582, 6.775, 18.62], [9.622, 0.185, 19.13], [6.062, 0.199, 19.15], [7.906, 4.131, 20.965], [7.909, 9.38, 20.96], [2.516, 4.503, 14.975], [2.656, 6.618, 22.728], [7.701, 1.783, 14.402], [2.651, 1.364, 22.713], [0.904, 4.132, 20.97], [6.158, 6.615, 22.723], [5.86, 9.586, 17.243], [9.63, 8.022, 18.866], [4.401, 4.128, 20.96], [7.903, 2.659, 22.352], [9.653, 3.808, 22.784], [4.424, 1.58, 18.619], [1.266, 3.254, 17.575], [0.901, 6.66, 20.774], [2.614, 0.705, 19.036], [2.587, 8.432, 16.501], [7.712, 2.934, 15.338], [8.475, 7.825, 16.703], [3.862, 6.314, 12.976], [5.726, 5.876, 14.24], [9.101, 3.595, 15.489], [1.923, 6.167, 13.857], [4.776, 0.649, 16.951], [8.556, 9.395, 14.638], [9.041, 9.276, 11.834], [7.349, 2.489, 16.815]]}, "structure_after_r2SCAN": {"cell_angstrom": [10.5, 10.5, 28.0], "elements": "Si O O Si O O Si O O O O O O O O O O O Si Si O Si O O O O Si Si O O Si O O Si Si O Si O Si Si O O O O Si Si O O O O O O O Si Si O O O Si Si Si O O Si O O O Si O O O Si O O O O Hf O O O O Hf O O O O Hf O O O O O O Hf O Hf O O Hf O O O O Hf Hf Hf Hf Hf O Hf Hf Hf Hf O Hf Hf Hf O Hf O O O O Hf O Hf O O O O O O O O O O Hf O O Hf O Hf O O O P P O O Yb O Yb O O O O", "tags": "001001101000110110010000100110111011001001111000011011011100100101110101111211211112112222121222212212221121211121221122111221112212122211222112111111111111", "positions_angstrom": [[9.808, 4.388, 6.011], [6.827, 3.411, 7.805], [-0.209, 6.409, 12.594], [0.954, 9.727, 6.458], [6.502, 7.398, 5.462], [4.733, 6.907, 10.056], [3.004, 4.522, 9.222], [2.878, 5.903, 8.367], [8.536, 7.865, 9.749], [0.759, 0.532, 5.472], [5.803, 4.938, 6.014], [9.678, 7.114, 7.466], [5.613, 5.659, 12.083], [4.108, 1.445, 11.61], [9.866, 4.404, 7.626], [2.934, 8.366, 9.021], [9.615, 1.553, 12.312], [4.779, 7.23, 7.299], [6.358, 0.833, 6.446], [9.416, 9.129, 10.324], [8.28, 4.0, 5.616], [10.03, 7.358, 5.903], [0.396, 3.266, 5.518], [7.738, 0.859, 7.345], [6.421, 4.541, 9.95], [0.888, 8.255, 5.777], [6.811, 3.658, 6.208], [7.373, 8.395, 14.96], [0.487, 8.722, 10.17], [4.859, 0.7, 7.162], [10.442, 4.113, 9.104], [2.601, 9.827, 11.191], [6.159, 3.109, 12.115], [3.263, 0.778, 7.597], [5.82, 3.364, 9.028], [3.359, 4.825, 10.808], [3.914, 7.117, 8.642], [10.159, 9.804, 7.48], [5.691, 1.711, 11.399], [6.037, 6.415, 6.657], [4.265, 3.652, 8.624], [0.194, 3.903, 12.128], [5.944, 1.949, 9.807], [1.556, 3.848, 9.055], [3.991, 6.25, 11.396], [0.844, 1.93, 6.323], [7.196, 6.24, 7.816], [6.655, 10.052, 5.465], [10.175, 5.834, 5.336], [1.52, 1.737, 11.194], [10.027, 5.363, 10.076], [2.39, 1.992, 6.886], [2.419, 7.176, 11.285], [2.828, 0.878, 10.788], [7.415, 8.677, 5.859], [2.096, 9.685, 15.124], [9.894, 2.801, 9.939], [3.135, 0.954, 9.198], [9.21, 0.554, 7.992], [8.287, 7.394, 8.234], [0.083, 2.45, 11.394], [6.299, 2.237, 5.602], [8.869, 8.301, 5.215], [2.071, 8.508, 10.394], [10.222, 1.77, 7.523], [8.174, 4.866, 11.948], [6.595, 0.513, 11.973], [6.66, 4.541, 11.521], [7.6, 8.695, 7.502], [9.068, 0.053, 9.546], [2.43, 9.941, 7.126], [9.766, 5.205, 11.7], [5.694, 3.014, 18.636], [7.384, 5.423, 17.058], [5.589, 5.749, 18.793], [5.627, 9.396, 22.42], [5.578, 4.362, 17.169], [5.838, 8.905, 15.258], [2.128, 9.398, 22.422], [3.576, 3.63, 17.286], [7.236, 7.158, 13.997], [8.283, 0.322, 12.918], [2.106, 7.197, 15.591], [3.873, 6.993, 20.418], [2.178, 6.221, 18.564], [6.156, 4.156, 14.877], [3.872, 2.995, 21.994], [9.125, 6.957, 22.379], [0.375, 9.717, 20.609], [2.125, 4.144, 22.432], [8.944, 2.969, 18.262], [5.623, 1.702, 22.365], [4.318, 5.948, 16.532], [2.126, 10.832, 20.889], [0.367, 1.747, 20.409], [5.627, 10.833, 20.892], [3.871, 1.742, 20.408], [3.36, 8.686, 17.159], [9.126, 10.837, 20.895], [9.127, 9.4, 22.427], [9.183, 5.784, 18.792], [3.876, 9.715, 20.603], [7.376, 1.746, 20.413], [3.877, 8.249, 21.999], [0.26, 1.794, 18.151], [7.307, 1.699, 18.323], [0.373, 2.995, 21.999], [2.126, 4.976, 16.475], [5.62, 4.144, 22.422], [9.126, 9.777, 16.974], [0.247, 7.114, 18.34], [9.304, 4.498, 17.031], [7.378, 8.249, 21.999], [7.286, 10.616, 17.017], [5.623, 5.584, 20.898], [2.124, 5.584, 20.904], [7.458, 7.068, 18.242], [0.174, 5.941, 16.731], [0.376, 8.251, 22.004], [9.123, 1.704, 22.37], [0.833, 8.688, 17.138], [-0.175, 0.763, 16.576], [5.74, 8.228, 18.175], [9.125, 5.587, 20.905], [7.378, 6.995, 20.417], [4.08, 7.04, 18.24], [9.11, 0.495, 18.786], [5.528, 0.488, 18.808], [7.376, 4.469, 20.612], [7.379, 9.718, 20.606], [2.039, 4.771, 14.646], [2.126, 6.956, 22.375], [7.405, 1.9, 14.24], [2.121, 1.702, 22.36], [0.374, 4.47, 20.617], [5.628, 6.953, 22.37], [5.355, 9.862, 16.912], [9.132, 8.334, 18.517], [3.871, 4.466, 20.607], [7.373, 2.998, 21.999], [9.123, 4.146, 22.431], [3.902, 1.873, 18.259], [0.742, 3.541, 17.238], [0.371, 6.998, 20.421], [2.09, 1.016, 18.708], [2.094, 8.645, 16.14], [7.314, 3.109, 15.077], [7.972, 7.98, 16.452], [3.771, 6.579, 13.044], [5.475, 6.115, 14.144], [8.666, 3.826, 15.238], [1.665, 6.497, 13.453], [4.252, 0.912, 16.618], [8.401, 9.644, 14.694], [8.994, 9.355, 11.859], [6.874, 2.726, 16.544]]}, "run_times": ["melt and quench of 2 cells with the learned potential PET-MAD, 64 runs (156 atoms): 1,892 to 5,159 s each on 4 vCPUs (AMD EPYC, Intel Xeon).", "r²SCAN relaxation in VASP, 128 runs (156 atoms): 728 to 9,802 s each on 16 vCPUs (AMD EPYC, Intel Xeon).", "HSE06 single point in VASP, 4 runs (156 atoms): 1,035 to 1,265 s each on 16 vCPUs (AMD EPYC, Intel Xeon)."]}